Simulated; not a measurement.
{"formula": "Na5Pr4Si4O16F", "space_group": "I-4", "property": "infrared spectrum", "method": {"name": "r²SCAN, from the harmonic vibrations at Γ and the Born charges", "program": "our DFT code", "known_error": "In our tests of r²SCAN on 200 measured infrared and Raman lines of 41 crystals, half of the frequencies were within 1.6% and nine in ten within 7%, soft ones worst, but no intensity was compared with a measurement; none of those tests used our PAW files with 4f in the core."}, "notes": ["By symmetry, the optical modes are 21A, seen in Raman spectra alone; and 22B + 22E, seen in both Raman and infrared spectra.", "Only a few kinds of bond are examined in naming a mode's motion, so it may also stretch others.", "The lines are at their harmonic, transverse frequencies. Stability away from Γ wasn't calculated. Intensities are areas, averaged over directions and for a mole of the formula as it's written. A relative one has the largest as 100, and is null where symmetry forbids the line. Brackets give the direction of the field that is absorbed. Only the main shares of the kinetic energy are given.", "The remaining notes are on the crystal's structure and ground state.", "Pr is calculated as trivalent, with its 4f electrons held in the core, so their moment and levels are left out. Its PAW file is pslibrary's, regenerated with an added f projector that was set by agreement with VASP.", "Pr's filled 4f level can really lie above the anions' bands, and narrow the gap greatly.", "The gap in r²SCAN is usually too narrow, unless a real 4f level lies inside it."], "values": {"infrared_active_lines": 44, "strongest_line_cm-1": 927, "its_intensity_km_per_mol": 4192, "total_intensity_km_per_mol": 18064, "highest_polar_longitudinal_frequency_cm-1": 1028, "lines": [{"frequency_cm-1": 55, "symmetry": "B (∥ c)", "relative_intensity": 3, "raman_active": true, "kinetic_energy": "Na 56%, O 16%"}, {"frequency_cm-1": 76, "symmetry": "E (⊥ c)", "relative_intensity": 0, "raman_active": true, "kinetic_energy": "Pr 52%, O 38%"}, {"frequency_cm-1": 95, "symmetry": "A", "relative_intensity": null, "raman_active": true, "kinetic_energy": "Pr 54%, O 41%"}, {"frequency_cm-1": 98, "symmetry": "B (∥ c)", "relative_intensity": 4, "raman_active": true, "kinetic_energy": "Na 43%, O 34%, Pr 18%"}, {"frequency_cm-1": 99, "symmetry": "A", "relative_intensity": null, "raman_active": true, "kinetic_energy": "Pr 65%"}, {"frequency_cm-1": 101, "symmetry": "B (∥ c)", "relative_intensity": 0, "raman_active": true, "kinetic_energy": "Na 34%, Pr 29%, O 26%"}, {"frequency_cm-1": 115, "symmetry": "A", "relative_intensity": null, "raman_active": true, "kinetic_energy": "O 67%, Pr 25%", "motion": "turns SiO₄ groups"}, {"frequency_cm-1": 116, "symmetry": "E (⊥ c)", "relative_intensity": 0, "raman_active": true, "kinetic_energy": "Na 48%, Pr 35%"}, {"frequency_cm-1": 118, "symmetry": "B (∥ c)", "relative_intensity": 0, "raman_active": true, "kinetic_energy": "Na 55%, O 24%"}, {"frequency_cm-1": 124, "symmetry": "E (⊥ c)", "relative_intensity": 3, "raman_active": true, "kinetic_energy": "Na 85%"}, {"frequency_cm-1": 136, "symmetry": "E (⊥ c)", "relative_intensity": 8, "raman_active": true, "kinetic_energy": "Na 82%"}, {"frequency_cm-1": 137, "symmetry": "A", "relative_intensity": null, "raman_active": true, "kinetic_energy": "Na 82%"}, {"frequency_cm-1": 147, "symmetry": "B (∥ c)", "relative_intensity": 0, "raman_active": true, "kinetic_energy": "Na 58%, Pr 30%"}, {"frequency_cm-1": 147, "symmetry": "E (⊥ c)", "relative_intensity": 7, "raman_active": true, "kinetic_energy": "Na 60%, O 26%"}, {"frequency_cm-1": 154, "symmetry": "A", "relative_intensity": null, "raman_active": true, "kinetic_energy": "Na 50%, Pr 25%, O 22%"}, {"frequency_cm-1": 155, "symmetry": "B (∥ c)", "relative_intensity": 0, "raman_active": true, "kinetic_energy": "Na 75%, O 16%"}, {"frequency_cm-1": 158, "symmetry": "E (⊥ c)", "relative_intensity": 0, "raman_active": true, "kinetic_energy": "O 38%, Na 37%, Pr 18%"}, {"frequency_cm-1": 164, "symmetry": "A", "relative_intensity": null, "raman_active": true, "kinetic_energy": "O 39%, Na 35%, Pr 18%"}, {"frequency_cm-1": 171, "symmetry": "E (⊥ c)", "relative_intensity": 10, "raman_active": true, "kinetic_energy": "Na 48%, Pr 22%, O 19%"}, {"frequency_cm-1": 177, "symmetry": "A", "relative_intensity": null, "raman_active": true, "kinetic_energy": "Pr 45%, O 33%"}, {"frequency_cm-1": 186, "symmetry": "B (∥ c)", "relative_intensity": 19, "raman_active": true, "kinetic_energy": "O 55%, Pr 28%"}, {"frequency_cm-1": 188, "symmetry": "B (∥ c)", "relative_intensity": 6, "raman_active": true, "kinetic_energy": "O 45%, Na 30%, Pr 23%"}, {"frequency_cm-1": 189, "symmetry": "A", "relative_intensity": null, "raman_active": true, "kinetic_energy": "Na 76%"}, {"frequency_cm-1": 201, "symmetry": "E (⊥ c)", "relative_intensity": 5, "raman_active": true, "kinetic_energy": "O 43%, Pr 28%, Na 16%"}, {"frequency_cm-1": 210, "symmetry": "A", "relative_intensity": null, "raman_active": true, "kinetic_energy": "O 62%, Si 28%", "motion": "shifts SiO₄ groups"}, {"frequency_cm-1": 211, "symmetry": "E (⊥ c)", "relative_intensity": 18, "raman_active": true, "kinetic_energy": "O 60%, Pr 19%, Si 15%", "motion": "stretches Pr–O"}, {"frequency_cm-1": 225, "symmetry": "B (∥ c)", "relative_intensity": 7, "raman_active": true, "kinetic_energy": "O 67%, Si 18%"}, {"frequency_cm-1": 225, "symmetry": "B (∥ c)", "relative_intensity": 0, "raman_active": true, "kinetic_energy": "Pr 54%, O 22%, Na 17%"}, {"frequency_cm-1": 225, "symmetry": "E (⊥ c)", "relative_intensity": 8, "raman_active": true, "kinetic_energy": "O 51%, Pr 28%, Si 16%"}, {"frequency_cm-1": 231, "symmetry": "A", "relative_intensity": null, "raman_active": true, "kinetic_energy": "O 79%", "motion": "turns SiO₄ groups"}, {"frequency_cm-1": 241, "symmetry": "B (∥ c)", "relative_intensity": 6, "raman_active": true, "kinetic_energy": "F 44%, O 31%"}, {"frequency_cm-1": 247, "symmetry": "A", "relative_intensity": null, "raman_active": true, "kinetic_energy": "O 62%, Si 17%", "motion": "stretches Pr–O"}, {"frequency_cm-1": 263, "symmetry": "B (∥ c)", "relative_intensity": 4, "raman_active": true, "kinetic_energy": "O 76%, Pr 17%", "motion": "turns SiO₄ groups"}, {"frequency_cm-1": 275, "symmetry": "E (⊥ c)", "relative_intensity": 13, "raman_active": true, "kinetic_energy": "O 79%", "motion": "turns SiO₄ groups"}, {"frequency_cm-1": 287, "symmetry": "E (⊥ c)", "relative_intensity": 7, "raman_active": true, "kinetic_energy": "F 59%, O 31%"}, {"frequency_cm-1": 296, "symmetry": "E (⊥ c)", "relative_intensity": 18, "raman_active": true, "kinetic_energy": "O 77%", "motion": "stretches Pr–O"}, {"frequency_cm-1": 313, "symmetry": "A", "relative_intensity": null, "raman_active": true, "kinetic_energy": "O 76%", "motion": "turns SiO₄ groups"}, {"frequency_cm-1": 314, "symmetry": "B (∥ c)", "relative_intensity": 0, "raman_active": true, "kinetic_energy": "O 71%, Si 27%", "motion": "shifts SiO₄ groups"}, {"frequency_cm-1": 377, "symmetry": "B (∥ c)", "relative_intensity": 0, "raman_active": true, "kinetic_energy": "O 97%", "motion": "bends SiO₄ groups"}, {"frequency_cm-1": 383, "symmetry": "A", "relative_intensity": null, "raman_active": true, "kinetic_energy": "O 97%", "motion": "bends SiO₄ groups"}, {"frequency_cm-1": 387, "symmetry": "E (⊥ c)", "relative_intensity": 0, "raman_active": true, "kinetic_energy": "O 96%", "motion": "bends SiO₄ groups"}, {"frequency_cm-1": 400, "symmetry": "A", "relative_intensity": null, "raman_active": true, "kinetic_energy": "O 97%", "motion": "bends SiO₄ groups"}, {"frequency_cm-1": 401, "symmetry": "B (∥ c)", "relative_intensity": 0, "raman_active": true, "kinetic_energy": "O 92%", "motion": "bends SiO₄ groups"}, {"frequency_cm-1": 426, "symmetry": "E (⊥ c)", "relative_intensity": 0, "raman_active": true, "kinetic_energy": "O 86%", "motion": "bends SiO₄ groups"}, {"frequency_cm-1": 497, "symmetry": "B (∥ c)", "relative_intensity": 0, "raman_active": true, "kinetic_energy": "O 72%, Si 27%", "motion": "bends SiO₄ groups"}, {"frequency_cm-1": 500, "symmetry": "E (⊥ c)", "relative_intensity": 39, "raman_active": true, "kinetic_energy": "O 72%, Si 27%", "motion": "bends SiO₄ groups"}, {"frequency_cm-1": 504, "symmetry": "A", "relative_intensity": null, "raman_active": true, "kinetic_energy": "O 72%, Si 27%", "motion": "bends SiO₄ groups"}, {"frequency_cm-1": 509, "symmetry": "A", "relative_intensity": null, "raman_active": true, "kinetic_energy": "O 77%, Si 23%", "motion": "bends SiO₄ groups"}, {"frequency_cm-1": 514, "symmetry": "B (∥ c)", "relative_intensity": 8, "raman_active": true, "kinetic_energy": "O 67%, Si 31%", "motion": "bends SiO₄ groups"}, {"frequency_cm-1": 528, "symmetry": "E (⊥ c)", "relative_intensity": 3, "raman_active": true, "kinetic_energy": "O 73%, Si 26%", "motion": "bends SiO₄ groups"}, {"frequency_cm-1": 530, "symmetry": "A", "relative_intensity": null, "raman_active": true, "kinetic_energy": "O 77%, Si 22%", "motion": "bends SiO₄ groups"}, {"frequency_cm-1": 552, "symmetry": "B (∥ c)", "relative_intensity": 0, "raman_active": true, "kinetic_energy": "O 90%", "motion": "bends SiO₄ groups"}, {"frequency_cm-1": 552, "symmetry": "E (⊥ c)", "relative_intensity": 2, "raman_active": true, "kinetic_energy": "O 88%", "motion": "bends SiO₄ groups"}, {"frequency_cm-1": 830, "symmetry": "A", "relative_intensity": null, "raman_active": true, "kinetic_energy": "O 84%, Si 16%", "motion": "stretches Si–O"}, {"frequency_cm-1": 835, "symmetry": "B (∥ c)", "relative_intensity": 0, "raman_active": true, "kinetic_energy": "O 89%", "motion": "stretches Si–O"}, {"frequency_cm-1": 841, "symmetry": "E (⊥ c)", "relative_intensity": 22, "raman_active": true, "kinetic_energy": "O 88%", "motion": "stretches Si–O"}, {"frequency_cm-1": 883, "symmetry": "E (⊥ c)", "relative_intensity": 53, "raman_active": true, "kinetic_energy": "O 63%, Si 37%", "motion": "stretches Si–O antisymmetrically"}, {"frequency_cm-1": 887, "symmetry": "B (∥ c)", "relative_intensity": 0, "raman_active": true, "kinetic_energy": "O 56%, Si 43%", "motion": "stretches Si–O antisymmetrically"}, {"frequency_cm-1": 888, "symmetry": "A", "relative_intensity": null, "raman_active": true, "kinetic_energy": "O 66%, Si 34%", "motion": "stretches Si–O antisymmetrically"}, {"frequency_cm-1": 923, "symmetry": "A", "relative_intensity": null, "raman_active": true, "kinetic_energy": "O 58%, Si 42%", "motion": "stretches Si–O antisymmetrically"}, {"frequency_cm-1": 925, "symmetry": "E (⊥ c)", "relative_intensity": 1, "raman_active": true, "kinetic_energy": "O 57%, Si 43%", "motion": "stretches Si–O antisymmetrically"}, {"frequency_cm-1": 927, "symmetry": "B (∥ c)", "relative_intensity": 100, "raman_active": true, "kinetic_energy": "O 57%, Si 43%", "motion": "stretches Si–O antisymmetrically"}, {"frequency_cm-1": 947, "symmetry": "E (⊥ c)", "relative_intensity": 51, "raman_active": true, "kinetic_energy": "O 60%, Si 39%", "motion": "stretches Si–O antisymmetrically"}, {"frequency_cm-1": 957, "symmetry": "B (∥ c)", "relative_intensity": 0, "raman_active": true, "kinetic_energy": "O 63%, Si 36%", "motion": "stretches Si–O antisymmetrically"}, {"frequency_cm-1": 957, "symmetry": "A", "relative_intensity": null, "raman_active": true, "kinetic_energy": "O 58%, Si 41%", "motion": "stretches Si–O antisymmetrically"}]}, "structure": {"cell": {"a": 12.019, "c": 5.495}, "sites": [["Na", "2a", 0, 0, 0], ["Na", "8g", 0.0885, 0.3947, 0.4839], ["Pr", "8g", 0.1177, 0.8155, 0.48], ["Si", "8g", 0.1008, 0.2478, 0.991], ["O", "8g", 0.0371, 0.2183, 0.7378], ["O", "8g", 0.0452, 0.1832, 0.22], ["O", "8g", 0.1052, 0.3825, 0.0333], ["O", "8g", 0.2018, 0.7715, 0.0493], ["F", "2b", 0, 0, 0.5]], "relaxed_in": "r²SCAN", "starting_structure": "a calculated one from the Materials Project"}, "ground_state": {"method": "r²SCAN", "program": "our DFT code", "energy_above_hull_meV_per_atom": 0, "magnetic_order_without_4f_moments": "none"}, "notes_on_the_results": {"notes": ["The Born charges, as means over directions and each element's atoms, are 1.15 for Na, 3.81 for Pr, 2.90 for Si, −1.95 for O and −1.41 for F. A line's dipole needn't follow from the mean Born charges, since their principal values run from 2.24 to 3.37 for Si, from −3.04 to −1.15 for O and from −1.67 to −0.90 for F."]}, "run_times": {"this_property": ["Our DFT code, r²SCAN DFPT Γ-point phonons, permittivity and Born charges with their ground state (30 atoms, 24 k-points): 25 min on 16 vCPUs (Intel Xeon)."]}}